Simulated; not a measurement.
{"formula": "C8H14ClN3O4", "space_group": "P-1", "property": "electric field gradients and quadrupole couplings", "method": {"name": "r²SCAN+rVV10", "program": "dft", "known_error": "In our tests on 74 crystals, 83 quadrupole couplings of various elements lay typically 10% from the measured ones, and within 25% four times in five, though small ones can be far off."}, "notes": ["The gradients are for atoms at rest. Vzz is the tensor's principal value of largest size. A coupling is the size of eQVzz/h, for the isotope's tabulated quadrupole moment Q (Stone, IAEA, INDC(NDS)-0833, 2021). A site's number counts its element's sites in the structure's order.", "Our tests had no ²H, and no ¹⁴N in a molecule. Where water or a CH₃, NH₃ or NH₄ group turns, a measured coupling is an average, and can be far smaller.", "The remaining notes are on the crystal's structure and ground state.", "In a crystal of molecules, the gap in r²SCAN+rVV10 was typically 35 to 45% narrower than by G₀W₀ in our tests."], "caution": "Some of these results are doubtful; see the notes after them.", "values": {"sites": {"C1": {"Vzz_1e21_V_per_m2": 2.34, "asymmetry": 0.3}, "C2": {"Vzz_1e21_V_per_m2": 1.14, "asymmetry": 0.15}, "C3": {"Vzz_1e21_V_per_m2": 3.03, "asymmetry": 0.23}, "C4": {"Vzz_1e21_V_per_m2": 3.36, "asymmetry": 0.45}, "C5": {"Vzz_1e21_V_per_m2": 3.15, "asymmetry": 0.57}, "C6": {"Vzz_1e21_V_per_m2": 4.18, "asymmetry": 0.15}, "C7": {"Vzz_1e21_V_per_m2": 4.38, "asymmetry": 0.12}, "C8": {"Vzz_1e21_V_per_m2": 2.24, "asymmetry": 0.89}, "H1": {"Vzz_1e21_V_per_m2": 2.6, "asymmetry": 0.05, "isotope": "2H", "quadrupole_coupling_size_MHz": 0.18, "highest_NQR_line_MHz": 0.137}, "H2": {"Vzz_1e21_V_per_m2": 2.51, "asymmetry": 0.1, "isotope": "2H", "quadrupole_coupling_size_MHz": 0.173, "highest_NQR_line_MHz": 0.134}, "H3": {"Vzz_1e21_V_per_m2": 2.75, "asymmetry": 0.04, "isotope": "2H", "quadrupole_coupling_size_MHz": 0.19, "highest_NQR_line_MHz": 0.144}, "H4": {"Vzz_1e21_V_per_m2": 2.09, "asymmetry": 0.12, "isotope": "2H", "quadrupole_coupling_size_MHz": 0.144, "highest_NQR_line_MHz": 0.113}, "H5": {"Vzz_1e21_V_per_m2": 2.67, "asymmetry": 0.05, "isotope": "2H", "quadrupole_coupling_size_MHz": 0.184, "highest_NQR_line_MHz": 0.141}, "H6": {"Vzz_1e21_V_per_m2": 2.82, "asymmetry": 0.03, "isotope": "2H", "quadrupole_coupling_size_MHz": 0.195, "highest_NQR_line_MHz": 0.148}, "H7": {"Vzz_1e21_V_per_m2": 2.77, "asymmetry": 0.03, "isotope": "2H", "quadrupole_coupling_size_MHz": 0.191, "highest_NQR_line_MHz": 0.145}, "H8": {"Vzz_1e21_V_per_m2": 2.77, "asymmetry": 0.08, "isotope": "2H", "quadrupole_coupling_size_MHz": 0.191, "highest_NQR_line_MHz": 0.147}, "H9": {"Vzz_1e21_V_per_m2": 2.5, "asymmetry": 0.29, "isotope": "2H", "quadrupole_coupling_size_MHz": 0.173, "highest_NQR_line_MHz": 0.142}, "H10": {"Vzz_1e21_V_per_m2": 2.77, "asymmetry": 0.09, "isotope": "2H", "quadrupole_coupling_size_MHz": 0.192, "highest_NQR_line_MHz": 0.148}, "H11": {"Vzz_1e21_V_per_m2": 2.81, "asymmetry": 0.07, "isotope": "2H", "quadrupole_coupling_size_MHz": 0.194, "highest_NQR_line_MHz": 0.149}, "H12": {"Vzz_1e21_V_per_m2": 2.84, "asymmetry": 0.08, "isotope": "2H", "quadrupole_coupling_size_MHz": 0.196, "highest_NQR_line_MHz": 0.151}, "H13": {"Vzz_1e21_V_per_m2": 2.71, "asymmetry": 0.07, "isotope": "2H", "quadrupole_coupling_size_MHz": 0.187, "highest_NQR_line_MHz": 0.143}, "H14": {"Vzz_1e21_V_per_m2": 2.78, "asymmetry": 0.09, "isotope": "2H", "quadrupole_coupling_size_MHz": 0.192, "highest_NQR_line_MHz": 0.148}, "O1": {"Vzz_1e21_V_per_m2": -15.4, "asymmetry": 0.18, "isotope": "17O", "quadrupole_coupling_size_MHz": 9.56, "highest_NQR_line_MHz": 2.85}, "O2": {"Vzz_1e21_V_per_m2": 26.6, "asymmetry": 0.75, "isotope": "17O", "quadrupole_coupling_size_MHz": 16.5, "highest_NQR_line_MHz": 4.54}, "O3": {"Vzz_1e21_V_per_m2": -15.3, "asymmetry": 0.01, "isotope": "17O", "quadrupole_coupling_size_MHz": 9.48, "highest_NQR_line_MHz": 2.84}, "O4": {"Vzz_1e21_V_per_m2": -15.4, "asymmetry": 0.12, "isotope": "17O", "quadrupole_coupling_size_MHz": 9.52, "highest_NQR_line_MHz": 2.85}, "N1": {"Vzz_1e21_V_per_m2": 7.32, "asymmetry": 0.56, "isotope": "14N", "quadrupole_coupling_size_MHz": 3.62, "highest_NQR_line_MHz": 3.22}, "N2": {"Vzz_1e21_V_per_m2": -6.91, "asymmetry": 0.17, "isotope": "14N", "quadrupole_coupling_size_MHz": 3.42, "highest_NQR_line_MHz": 2.71}, "N3": {"Vzz_1e21_V_per_m2": -7.39, "asymmetry": 0.12, "isotope": "14N", "quadrupole_coupling_size_MHz": 3.65, "highest_NQR_line_MHz": 2.85}, "Cl": {"Vzz_1e21_V_per_m2": 4.31, "asymmetry": 0.37, "Vzz_axis": "at 22° to the line to its nearest atom, an H", "isotope": "35Cl", "quadrupole_coupling_size_MHz": 8.51, "highest_NQR_line_MHz": 4.35}}}, "structure": {"cell": {"a": 7.417, "b": 7.646, "c": 11.459, "alpha": 82.11, "beta": 78.52, "gamma": 58.69}, "sites": [["C", "2i", 0.0069, 0.0161, 0.2502], ["C", "2i", 0.0115, 0.1149, 0.6412], ["C", "2i", 0.2042, 0.8328, 0.7994], ["C", "2i", 0.2735, 0.9489, 0.8583], ["C", "2i", 0.3701, 0.6959, 0.7015], ["C", "2i", 0.3309, 0.3592, 0.4561], ["C", "2i", 0.4544, 0.1404, 0.8374], ["C", "2i", 0.4664, 0.092, 0.3177], ["H", "2i", 0.0669, 0.1098, 0.2717], ["H", "2i", 0.0434, 0.7972, 0.9605], ["H", "2i", 0.0551, 0.2219, 0.6621], ["H", "2i", 0.0875, 0.6313, 0.8599], ["H", "2i", 0.1186, 0.9188, 0.1772], ["H", "2i", 0.1452, 0.7947, 0.3874], ["H", "2i", 0.124, 0.0244, 0.5663], ["H", "2i", 0.1713, 0.4252, 0.4339], ["H", "2i", 0.2897, 0.5115, 0.0172], ["H", "2i", 0.3069, 0.2509, 0.8888], ["H", "2i", 0.3601, 0.4774, 0.4732], ["H", "2i", 0.3514, 0.2559, 0.534], ["H", "2i", 0.4233, 0.9457, 0.1052], ["H", "2i", 0.5056, 0.2177, 0.7638], ["O", "2i", 0.1982, 0.0032, 0.9607], ["O", "2i", 0.3437, 0.5573, 0.9379], ["O", "2i", 0.3629, 0.5534, 0.6721], ["O", "2i", 0.3438, 0.0421, 0.3759], ["N", "2i", 0.1552, 0.7034, 0.8929], ["N", "2i", 0.4108, 0.0007, 0.789], ["N", "2i", 0.5135, 0.7537, 0.6456], ["Cl", "2i", 0.1198, 0.4674, 0.1589]], "relaxed_in": "r²SCAN+rVV10", "starting_structure": "a measured one from the Crystallography Open Database"}, "ground_state": {"method": "r²SCAN+rVV10", "program": "dft", "energy_above_hull_meV_per_atom": 235, "magnetic_order": "none"}, "notes_on_the_results": {"notes": ["By Löwdin's projections, Cl's p orbital along the axis of Vzz holds 1.82 electrons, and the two across it 1.94 each on average. These counts move charge from anions to cations, so they compare only between sites with like neighbours, and to about 0.03 electron. In our tests an imbalance of under 0.2 electron followed the gradient poorly.", "Where the asymmetry is near 1, Vzz's sign and axis say little."]}, "run_times": {"this_property": ["r²SCAN+rVV10 single point with electric field gradients (60 atoms, 75 k-points): 24 s on 16 vCPUs (AMD EPYC).", "r²SCAN+rVV10 single point (60 atoms, 75 k-points): 28 s on 16 vCPUs (AMD EPYC).", "Together these used 14 vCPU-minutes."]}}